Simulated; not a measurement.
{"formula": "Pt5Cu", "space_group": "C2/m", "property": "orbital make-up of the electronic states", "method": {"name": "r²SCAN, with Löwdin's projections of the states", "program": "our DFT code", "known_error": "In our tests on 61 crystals, our DFT code and VASP agreed within 0.05 eV on a centre and 1 point on a share nine times in ten, but another choice of orbitals often changes a share by 10 to 60% of itself, and typically moves a centre by 0.1 eV, or by 0.3 for an early metal's d and 0.7 for a metal's p."}, "notes": ["Our DFT code projects the states on free atoms' orbitals, made orthogonal by Löwdin's method, and our own script averages over energy, so counts and shares are approximate.", "A shell's centre is the mean energy of the middle 80% of its filled states, over all its element's atoms, and its marks are the means around their 10% and 90% points. Its count includes its share of the bonds, so a formally empty shell has one too.", "Energies are from the Fermi level, and states are counted down to −12 eV. A shell may have gaps between its marks, so its centre is a mean and needn't be a level. Weight in a distant band can pull a mark far out, and the centre too.", "Densities of states are of both spins, and are converged to about 5%, except beside narrow peaks and in dips. Those at the Fermi level are averaged over about 0.1 eV, so beside a steep edge they take in its tail.", "The rest of the states lies in shells that aren't named, such as most elements' outer s, or in no orbital, as between the atoms. Most metals' empty p shells aren't projected on, so their neighbours' counts and shares take in part of that weight.", "These states are calculated without spin–orbit coupling, which would split Pt 5d."], "caution": "The crystal's structure or ground state is in some doubt; see the notes after the results.", "values": {"filled_shells": {"Pt 5d": {"electrons_per_atom": 9.0, "centre_eV": -3.41, "lower_mark_eV": -6.1, "upper_mark_eV": -0.7}, "Cu 3d": {"electrons_per_atom": 9.7, "centre_eV": -2.18, "lower_mark_eV": -3.9, "upper_mark_eV": -0.8}}, "states_at_the_fermi_level_per_eV_per_atom": 1.13, "mean_states_per_eV_per_atom_in_ranges_from_the_fermi_level": {"−1.5 to 0 eV": 1.39, "−0.3 to 0 eV": 1.15, "0 to 0.3 eV": 1.07, "0 to 1.5 eV": 0.49}, "shares_at_the_fermi_level_percent": {"Pt 5d": 89, "Cu 3d": 5, "the rest": 6}, "states_at_the_fermi_level_per_eV_per_atom_of_its_element": {"Pt 5d": 1.2, "Cu 3d": 0.37}}, "structure": {"cell": {"a": 12.004, "b": 2.754, "c": 5.492, "beta": 103.05}, "sites": [["Pt", "2a", 0, 0, 0], ["Pt", "4i", 0.3345, 0, 0.6654], ["Pt", "4i", 0.3392, 0, 0.174], ["Cu", "2c", 0, 0, 0.5]], "relaxed_in": "r²SCAN", "starting_structure": "a calculated one from the Alexandria database"}, "ground_state": {"method": "r²SCAN", "program": "our DFT code", "energy_above_hull_meV_per_atom": 23, "magnetic_order": "none"}, "notes_on_the_results": {"notes": ["Within 1.5 eV of the Fermi level the density of states, per eV and atom and averaged over about 0.1 eV, is highest (1.64) at −0.65 eV. Within 1.5 eV of the Fermi level it is lowest (0.27) at the upper end of that range.", "The remaining notes are on the crystal's structure and ground state.", "Another structure of this formula, one from Alexandria in space group Cmmm, lies 17 meV per atom below the crystal."]}, "run_times": {"this_property": ["Our DFT code, r²SCAN single point with density of states (6 atoms, 1,183 k-points, 6,912-point k-mesh for the density of states): 45 s on 16 vCPUs (AMD EPYC)."]}}